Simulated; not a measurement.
{"formula": "Eu11Cd6Sb12", "space_group": "C2/m", "property": "Mössbauer parameters", "of": {"nucleus": "121Sb"}, "method": {"name": "r²SCAN+rVV10", "program": "dft", "known_error": "In our tests its isomer shifts missed 16 measured ones by 0.5 mm/s on average, and its quadrupole couplings missed 83 measured ones of various elements, three of them Sb's, by 10% in the median."}, "notes": ["The parameters are for atoms at rest. Velocities are for the γ ray of 37.13 keV. The coupling is eQVzz, for the ground level's tabulated quadrupole moment Q of −543 mb (Stone, IAEA, INDC(NDS)-0833, 2021). A site's number counts its element's sites in the structure's order.", "The hyperfine field rests on the calculated magnetic order, leaves out its orbital and dipolar parts, and isn't given as a value. At Sb in Pd₂MnSb it was 15% too large (Phys. Rev. C 13, OSTI 7362589).", "The isomer shift is against InSb, from the density at the nucleus by a straight line that is fitted to the measured shifts of 16 sites. In our tests that line put InSb itself at +0.47 mm/s, and not at zero. How well it ranks similar crystals hasn't been tested.", "Spin–orbit coupling is left out, which can move the gradients at and beside Eu and Sb. In our tests it moved some heavy elements' by next to nothing, and Bi's in Bi₂Se₃ by over half.", "The gradients are those of the magnetic state, whose order, uneven filling of the orbitals or slight distortion can give a site a gradient or an asymmetry that the structure's symmetry forbids.", "Where the asymmetry is near 1, the signs and Vzz's axis say little.", "The remaining notes are on the crystal's structure and ground state.", "r²SCAN can make the volume of a compound of divalent Eu 5% too small."], "caution": "Some of these results are doubtful; see the notes after them.", "values": {"sites": {"Sb1": {"isomer_shift_mm_per_s": 0.96, "quadrupole_coupling_mm_per_s": 9.9, "Vzz_1e21_V_per_m2": -22.6, "asymmetry": 0.33, "Vzz_axis": "at 90° to its shortest bond (to Cd)", "contact_hyperfine_field_T": null}, "Sb2": {"isomer_shift_mm_per_s": 0.96, "quadrupole_coupling_mm_per_s": 7.56, "Vzz_1e21_V_per_m2": -17.2, "asymmetry": 0.14, "Vzz_axis": "at 82° to its shortest bond (to Cd)", "contact_hyperfine_field_T": null}, "Sb3": {"isomer_shift_mm_per_s": 1.09, "quadrupole_coupling_mm_per_s": -8.13, "Vzz_1e21_V_per_m2": 18.5, "asymmetry": 0.28, "Vzz_axis": "towards a neighbouring Cd", "contact_hyperfine_field_T": null}, "Sb4": {"isomer_shift_mm_per_s": 0.84, "quadrupole_coupling_mm_per_s": 7.65, "Vzz_1e21_V_per_m2": -17.4, "asymmetry": 0.3, "Vzz_axis": "at 88° to its shortest bond (to Cd)", "contact_hyperfine_field_T": null}, "Sb5": {"isomer_shift_mm_per_s": 1.01, "quadrupole_coupling_mm_per_s": 7.4, "Vzz_1e21_V_per_m2": -16.9, "asymmetry": 0.88, "Vzz_axis": "along b", "contact_hyperfine_field_T": null}, "Sb6": {"isomer_shift_mm_per_s": 0.54, "quadrupole_coupling_mm_per_s": 12.32, "Vzz_1e21_V_per_m2": 28.1, "asymmetry": 0.97, "contact_hyperfine_field_T": null}}, "mean_isomer_shift_mm_per_s": 0.9}, "structure": {"cell": {"a": 32.316, "b": 4.707, "c": 12.264, "beta": 110.3}, "sites": [["Eu", "2a", 0, 0, 0], ["Eu", "4i", 0.0195, 0, 0.6773], ["Eu", "4i", 0.1139, 0, 0.5073], ["Eu", "4i", 0.1252, 0, 0.0127], ["Eu", "4i", 0.1998, 0, 0.3417], ["Eu", "4i", 0.2757, 0, 0.1324], ["Cd", "4i", 0.2213, 0, 0.6629], ["Cd", "4i", 0.3976, 0, 0.2522], ["Cd", "4i", 0.4523, 0, 0.7491], ["Sb", "4i", 0.0906, 0, 0.2317], ["Sb", "4i", 0.1533, 0, 0.7878], ["Sb", "4i", 0.2982, 0, 0.8684], ["Sb", "4i", 0.3094, 0, 0.4766], ["Sb", "4i", 0.453, 0, 0.1125], ["Sb", "4i", 0.4551, 0, 0.4997]], "relaxed_in": "r²SCAN+rVV10", "starting_structure": "a calculated one from the Open Quantum Materials Database"}, "ground_state": {"method": "r²SCAN+rVV10", "program": "dft", "energy_above_hull_meV_per_atom": 0, "magnetic_order": "ferromagnetic", "kind_of_order_is_decided_in_this_method": false}, "notes_on_the_results": {"notes": ["At Sb1 the calculation gives a contact hyperfine field of −18.7 T, counted as positive along the crystal's net spin moment.", "At Sb2 the calculation gives a contact hyperfine field of −17.5 T, counted as positive along the crystal's net spin moment.", "At Sb3 the calculation gives a contact hyperfine field of −20.7 T, counted as positive along the crystal's net spin moment.", "At Sb4 the calculation gives a contact hyperfine field of −15.8 T, counted as positive along the crystal's net spin moment.", "At Sb5 the calculation gives a contact hyperfine field of −19.4 T, counted as positive along the crystal's net spin moment.", "At Sb6 the asymmetry is so near 1 that the quadrupole coupling and Vzz have no sign.", "At Sb6 the calculation gives a contact hyperfine field of −12.6 T, counted as positive along the crystal's net spin moment.", "By Löwdin's projections, Sb1's valence shell holds 1.58 s and 4.09 p electrons, of which the p orbital along the axis of Vzz holds 1.44 electrons, and the two across it 1.32 each on average; Sb3's valence shell holds 1.53 s and 3.96 p electrons, of which the p orbital along the axis of Vzz holds 1.25 electrons, and the two across it 1.36 each on average; Sb6's valence shell holds 1.54 s and 3.79 p electrons, of which the p orbital along the axis of Vzz holds 1.40 electrons, and the two across it 1.20 each on average. These counts move charge from anions to cations, so they compare only between sites with like neighbours, and to about 0.03 electron. In our tests an imbalance of under 0.2 electron followed the gradient poorly. In a few test crystals an s electron was worth about −19 mm/s of shift, and a p electron +1.", "The remaining notes are on the crystal's structure and ground state.", "The magnetic order is undecided, since the lowest states are too close to rank with confidence.", "r²SCAN puts europium's filled 4f states too high, which often closes a gap, and then makes its magnetic order unreliable. In that functional the crystal's electrons nearly fill whole bands, so the real one may well be a semiconductor.", "Spin–orbit coupling takes the ground state's density of states at the Fermi level from 0.16 to 0.49 per eV per atom.", "r²SCAN+rVV10 can choose the wrong magnetic order in a metal."]}, "run_times": {"this_property": ["r²SCAN+rVV10 single point with electric field gradients, 2 runs (29 atoms, spin-polarised): 5.2 min (80 k-points) and 13 min (192 k-points) on 16 vCPUs (AMD EPYC).", "r²SCAN+rVV10 single point (29 atoms, 160 k-points, spin-polarised): 22 min on 16 vCPUs (Intel Xeon).", "Together these used 11 vCPU-hours."]}}